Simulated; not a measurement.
{"formula": "Nb2MoB2", "space_group": "P4/mbm", "property": "orbital make-up of the electronic states", "method": {"name": "r²SCAN, with Löwdin's projections of the states", "program": "our DFT code", "known_error": "In our tests on 61 crystals, our DFT code and VASP agreed within 0.05 eV on a centre and 1 point on a share nine times in ten, but another choice of orbitals often changes a share by 10 to 60% of itself, and typically moves a centre by 0.1 eV, or by 0.3 for an early metal's d and 0.7 for a metal's p."}, "notes": ["Our DFT code projects the states on free atoms' orbitals, made orthogonal by Löwdin's method, and our own script averages over energy, so counts and shares are approximate.", "A shell's centre is the mean energy of the middle 80% of its filled states, over all its element's atoms, and its marks are the means around their 10% and 90% points. Its count includes its share of the bonds, so a formally empty shell has one too.", "Energies are from the Fermi level, and states are counted down to −17 eV. A shell may have gaps between its marks, so its centre is a mean and needn't be a level. Weight in a distant band can pull a mark far out, and the centre too.", "Densities of states are of both spins, and are converged to about 5%, except beside narrow peaks and in dips. Those at the Fermi level are averaged over about 0.1 eV, so beside a steep edge they take in its tail.", "The rest of the states lies in shells that aren't named, such as most elements' outer s, or in no orbital, as between the atoms. Most metals' empty p shells aren't projected on, so their neighbours' counts and shares take in part of that weight."], "structure": {"cell": {"a": 6.105, "c": 3.279}, "sites": [["Nb", "4g", 0.179, 0.679, 0], ["Mo", "2b", 0, 0, 0.5], ["B", "4h", 0.3918, 0.8918, 0.5]], "relaxed_in": "r²SCAN", "starting_structure": "a calculated one from the Materials Project"}, "values": {"filled_shells": {"Nb 4d": {"electrons_per_atom": 4.0, "centre_eV": -3.19, "lower_mark_eV": -6.8, "upper_mark_eV": -1.2}, "Mo 4d": {"electrons_per_atom": 5.1, "centre_eV": -2.74, "lower_mark_eV": -5.4, "upper_mark_eV": -0.9}, "B 2p": {"electrons_per_atom": 2.5, "centre_eV": -3.76, "lower_mark_eV": -6.9, "upper_mark_eV": -1.7}}, "states_at_the_fermi_level_per_eV_per_atom": 0.26, "mean_states_per_eV_per_atom_in_ranges_from_the_fermi_level": {"−1.5 to 0 eV": 0.34, "−0.3 to 0 eV": 0.29, "0 to 0.3 eV": 0.25, "0 to 1.5 eV": 0.41}, "shares_at_the_fermi_level_percent": {"Nb 4d": 42, "Mo 4d": 39, "B 2p": 13, "the rest": 6}, "states_at_the_fermi_level_per_eV_per_atom_of_its_element": {"Nb 4d": 0.28, "Mo 4d": 0.52, "B 2p": 0.082}}, "ground_state": {"method": "r²SCAN", "program": "our DFT code", "energy_above_hull_meV_per_atom": 0, "magnetic_order": "none"}, "notes_on_the_results": {"notes": ["Within 1.5 eV of the Fermi level the density of states, per eV and atom and averaged over about 0.1 eV, is highest (0.64) at the upper end of that range. Within 1.5 eV of the Fermi level it is lowest (0.23) at −0.65 eV."]}, "run_times": {"this_property": ["Our DFT code, r²SCAN single point with density of states (10 atoms, 396 k-points, 2,420-point k-mesh for the density of states): 12 s on 16 vCPUs (AMD EPYC)."]}}